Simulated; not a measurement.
{"what": "The passage of one Y atom through monolayer h-BN with a four-atom hole (one B and its three neighbours).", "series": ["Metals through monolayer h-BN with a four-atom hole (one B and its three neighbours) (the metal changes)", "Y through openings in monolayer h-BN (the opening changes)"], "method": "Plane-wave PAW DFT in our DFT code, with a smooth cutoff about 510 eV, Gaussian smearing of 0.01 eV, a dipole correction and a search for lower electronic states at each minimum and top. Structures, and every value that names no other method, are from r²SCAN+rVV10 on Γ alone, at its own lattice constant. The values of HSE06+rVV10, rev-vdW-DF2, RPBE are single points at those structures, and not their own minima or saddles. HSE06's rVV10 has our DFT code's own fitted damping. RPBE has no dispersion. The periodic cell is neutral, with one guest, and the sheet free-standing, with no substrate, metal film or field. Energies are static, with no zero-point or thermal terms, and with collinear spin and no spin–orbit coupling.", "search": "The learned potential PET-MAD-S 1.6 proposed the structures: it dropped the atom on up to ten spots of each face (or of one, where they're alike) and put it at 16 random places in the sheet, all within 3.1 Å of the defect's middle, and relaxed 4 ways through, of which 1 had its minima relaxed in DFT. The minima and tops given here were then relaxed in r²SCAN+rVV10, with every atom free and the cell fixed, the tops by a climbing elastic band. The atom was also dropped into the widest channel in r²SCAN+rVV10 itself. The path is the lowest over all those hops, which may be joined through copies by symmetry. Hops that looked far lower than the highest weren't climbed. No path was tried on which the atom stays behind in place of one of the sheet's, so a lower route may exist.", "lab_check": "The barriers are unchecked, as we found no measured one for a metal's passage through a known opening. Against related measurements, mostly on supported sheets or bulk crystals, r²SCAN+rVV10 missed two of our marks. Taking a top under the free atom's energy plus 0.3 eV as passable, it gave 4 of 5 reported outcomes (3 of them inferred with DFT's help), but not the only one that was blocked, Au at bilayer silica. For K on graphene it gave a binding 46% (0.46 eV) stronger, and a height just over 7% lower, than those on graphite, against marks of 25% and 7%. It met our marks on 6 bond lengths in graphene's holes (1.2% off on average; 4 are EXAFS fits of N-doped carbon powders) and on adatoms' sites and magnetism (5 of 6 right, but not Co's site).", "known_errors": "The search can miss a lower path or minimum. A second one, with other random starts and twice the effort, moved 5 of 58 random cases' barriers by over 0.1 eV: one down by 0.4 eV (53%), and four up by 8 to 14%. Another learned potential led DFT to a barrier over 0.1 eV lower in 2 of 27 (by 4 to 5%), and to such a deeper minimum in 1 of 28 (by 7% of its binding). Cells about twice as large moved 10 barriers by 0.05 eV on average (1.5% of their mean, but 45% of the smallest), and their binding energies by up to 7%, though the cases that depend most on the k-mesh weren't among them. In 4 cases VASP, on the same structures, differed by up to 0.02 eV in the barrier (at most 8%) and up to 0.13 eV in the binding energy (29% of that one).", "definitions": "A minimum counts if the guest has pulled none of the sheet's atoms from its place and lies within 3.9 Å of the defect's axis, or else only where no other was found. A landing is the lowest such one that an atom dropped from that side relaxed into, which can lie within the sheet, or at which the proposed paths stopped at over 0.5 Å from the middle on that side, if the way from there has the same top. A barrier is the path's top over that landing, so it leaves out the energy to get away again afterwards. The binding energy is the free atom's and the empty sheet's, less that of the deepest minimum that counts, which needn't lie on the path. A height is over the sheet's middle plane, as that lies about the atom. The solid metal is hcp Y.", "empty_sheet": {"cell": "B35N33", "unstrained_lattice_constant_A": 2.499, "faces_are_alike": true, "widest_straight_channel_radius_to_the_nuclei_A": 2.35, "buckling_A": 0.0, "cell_moment_muB": {"r²SCAN+rVV10": 0.0, "HSE06+rVV10": 0.0, "rev-vdW-DF2": 0.0, "RPBE": 0.0}, "highest_filled_and_lowest_empty_level_from_the_upper_vacuum_eV": {"r²SCAN+rVV10": [-6.24, -2.05], "HSE06+rVV10": [-6.78, -1.82]}, "about": "This is the lowest form that was found from starts near the plain cut. One whose atoms have hopped to other sites could be lower.", "largest_move_as_the_opening_relaxed_A": 0.27}, "free_atom_moment_muB": {"r²SCAN+rVV10": 1.0, "HSE06+rVV10": 1.0, "rev-vdW-DF2": 1.0, "RPBE": 1.0}, "outcome": "In r²SCAN+rVV10 the opening holds the atom 2.2 eV more tightly than the perfect sheet does, so getting away costs more than passing.", "energies": {"barrier_from_above_eV": {"r²SCAN+rVV10": 0.06, "HSE06+rVV10": 0.03, "rev-vdW-DF2": 0.04, "RPBE": 0.11}, "binding_energy_eV": {"r²SCAN+rVV10": 2.83, "HSE06+rVV10": 2.68, "rev-vdW-DF2": 2.6, "RPBE": 1.96}, "top_over_the_free_atom_eV": {"r²SCAN+rVV10": -2.78, "HSE06+rVV10": -2.65, "rev-vdW-DF2": -2.56, "RPBE": -1.85}, "deepest_minimum_over_the_solid_metal_eV": {"r²SCAN+rVV10": 1.5}, "top_over_the_solid_metal_eV": {"r²SCAN+rVV10": 1.56}, "deepest_minimum_over_an_adatom_on_the_perfect_sheet_eV": {"r²SCAN+rVV10": -2.22, "HSE06+rVV10": -2.16, "rev-vdW-DF2": -2.03, "RPBE": -2.01}, "top_over_an_adatom_on_the_perfect_sheet_eV": {"r²SCAN+rVV10": -2.16, "HSE06+rVV10": -2.13, "rev-vdW-DF2": -1.99, "RPBE": -1.9}}, "agreement": {"barrier_from_above": "The 4 functionals span 0.08 eV, and agree on the sign.", "binding_energy": "The 4 functionals span 0.87 eV (31% of r²SCAN+rVV10's value), and agree on the sign.", "top_over_the_free_atom": "The 4 functionals span 0.93 eV (33% of r²SCAN+rVV10's value), and agree on the sign."}, "landing_from_above": {"height_A": 0.75, "nearest_neighbours_A": {"B": [2.49, 2.5, 2.5, 2.5, 2.53, 2.53], "N": [2.69, 2.69, 2.74]}, "guest_hirshfeld_moment_muB": 0.33, "guest_bader_charge_e": 1.58, "largest_move_of_a_sheet_atom_A": 0.11, "cell_moment_muB": {"r²SCAN+rVV10": 1.0, "HSE06+rVV10": 1.0, "rev-vdW-DF2": 1.0, "RPBE": 1.0}, "highest_filled_and_lowest_empty_level_from_the_upper_vacuum_eV": {"r²SCAN+rVV10": [-3.23, -2.42], "HSE06+rVV10": [-3.48, -2.27]}}, "top_of_the_path": {"height_A": -0.0, "nearest_neighbours_A": {"B": [2.37, 2.37, 2.44, 2.44, 2.47, 2.47], "N": [2.57, 2.57, 2.68]}, "guest_hirshfeld_moment_muB": 0.28, "guest_bader_charge_e": 1.61, "largest_move_of_a_sheet_atom_A": 0.09, "cell_moment_muB": {"r²SCAN+rVV10": 1.0, "HSE06+rVV10": 1.0, "rev-vdW-DF2": 1.0, "RPBE": 1.0}, "highest_filled_and_lowest_empty_level_from_the_upper_vacuum_eV": {"r²SCAN+rVV10": [-3.45, -2.81], "HSE06+rVV10": [-3.72, -2.63]}, "energy_of_bending_the_sheet_alone_eV": 0.51}, "path": {"about": "From above to below, in r²SCAN+rVV10. Energies count from the landing from above, and the images' include the smearing's entropy.", "steps": [{"minimum_eV": 0.0, "height_A": 0.75, "nearest_neighbours_A": {"B": [2.49, 2.5, 2.5, 2.5, 2.53, 2.53], "N": [2.69, 2.69, 2.74]}}, {"hop": "climbed", "top_eV": 0.06, "images_height_A": [0.75, 0.48, -0.0, -0.71, -0.75], "images_eV": [0.0, 0.02, 0.06, 0.0, 0.0], "images_cell_moment_muB": [1.0, 1.0, 1.0, 1.0, 1.0]}, {"minimum_eV": 0.0, "height_A": -0.75, "nearest_neighbours_A": {"B": [2.49, 2.5, 2.5, 2.5, 2.53, 2.53], "N": [2.69, 2.69, 2.74]}}], "crosses_this_far_from_the_axis_A": 0.1}, "structures": {"about": "Cartesian positions in Å, from r²SCAN+rVV10, of the guest and of 24 of the sheet's atoms about its way.", "cell": [[14.996, 0.0, 0.0], [-7.498, 12.987, 0.0], [0.0, 0.0, 14.0]], "empty": ["B -1.00 2.13 0.00", "N -1.22 3.57 0.00", "B 2.49 -4.29 0.00", "B 1.34 -1.93 0.00", "N 2.48 -2.84 0.00", "B 2.34 -0.19 0.00", "N 3.70 -0.73 0.00", "B 1.00 2.13 0.00", "N 2.26 1.31 0.00", "B 0.00 4.34 0.00", "N 1.22 3.57 0.00", "B 3.76 -2.17 0.00", "B 3.61 2.09 0.00", "B -4.96 -0.01 0.00", "N -3.70 -0.73 0.00", "B -2.49 -4.29 0.00", "B -3.76 -2.17 0.00", "N -2.48 -2.84 0.00", "B -2.34 -0.19 0.00", "B -3.61 2.09 0.00", "N -2.26 1.31 0.00", "B 0.00 -4.17 0.00", "B -1.34 -1.93 0.00", "N 0.00 -2.61 0.00"], "landing_from_above": ["Y -0.01 -0.01 0.77", "B -1.01 2.17 0.06", "N -1.21 3.61 -0.02", "B 2.50 -4.29 0.00", "B 1.38 -1.96 0.06", "N 2.52 -2.85 -0.03", "B 2.39 -0.20 -0.01", "N 3.73 -0.75 -0.08", "B 1.02 2.17 0.00", "N 2.29 1.32 0.08", "B 0.00 4.36 -0.07", "N 1.22 3.60 -0.06", "B 3.78 -2.18 -0.08", "B 3.63 2.10 0.09", "B -4.97 -0.02 -0.02", "N -3.74 -0.76 -0.05", "B -2.50 -4.29 0.00", "B -3.79 -2.19 -0.07", "N -2.52 -2.86 -0.04", "B -2.39 -0.23 0.03", "B -3.62 2.08 0.08", "N -2.26 1.30 0.08", "B 0.00 -4.18 0.09", "B -1.39 -1.95 0.04", "N -0.01 -2.61 0.09"], "top_of_the_path": ["Y -0.05 -0.03 0.00", "B -1.02 2.21 0.00", "N -1.22 3.63 0.00", "B 2.50 -4.30 0.00", "B 1.40 -1.99 0.00", "N 2.53 -2.87 0.00", "B 2.41 -0.22 0.00", "N 3.75 -0.76 0.00", "B 1.02 2.20 0.00", "N 2.28 1.31 0.00", "B 0.00 4.38 0.00", "N 1.22 3.62 0.00", "B 3.79 -2.19 0.00", "B 3.62 2.09 0.00", "B -4.97 -0.02 0.00", "N -3.75 -0.77 0.00", "B -2.51 -4.30 0.00", "B -3.80 -2.19 0.00", "N -2.54 -2.87 0.00", "B -2.40 -0.27 0.00", "B -3.61 2.08 0.00", "N -2.24 1.30 0.00", "B 0.00 -4.17 0.00", "B -1.43 -1.94 0.00", "N 0.00 -2.59 0.00"]}, "run_times": ["relaxation with r²SCAN+rVV10 in our DFT code (2 atoms): 4 s on 8 vCPUs (AMD EPYC).", "starting structures, relaxed by the learned potential PET-MAD-S 1.6 (68 atoms): 52 s on 4 vCPUs (AMD EPYC).", "r²SCAN+rVV10 relaxations in our DFT code, with searches for lower electronic states, 21 runs (68 to 69 atoms): 28 to 1,106 s each on 16 vCPUs (AMD EPYC, Intel Xeon).", "a search for resting places and paths, by the learned potential PET-MAD-S 1.6 (69 atoms): 295 s on 8 vCPUs (AMD EPYC).", "r²SCAN+rVV10 climbing elastic band in our DFT code, with a search for lower electronic states at its top (69 atoms): 966 s on 16 vCPUs (AMD EPYC 9755).", "single points in our DFT code, with searches for lower electronic states, by r²SCAN+rVV10, rev-vdW-DF2, RPBE, 4 runs (1 to 69 atoms): 40 to 126 s each on 16 vCPUs (AMD EPYC, Intel Xeon).", "HSE06+rVV10 single point in our DFT code, started from r²SCAN+rVV10's, with searches for lower electronic states, 2 runs (69 atoms): 401 to 430 s each on 16 vCPUs (Intel Xeon).", "single points in our DFT code, with searches for lower electronic states, by r²SCAN+rVV10 (68 atoms): 28 s on 16 vCPUs (Intel Xeon).", "HSE06+rVV10 single point in our DFT code, started from r²SCAN+rVV10's, with searches for lower electronic states, 2 runs (1 to 68 atoms): 21 to 24 s each on one H200.", "r²SCAN+rVV10 relaxation of the solid metal in our DFT code (2 atoms): 53 s on 8 vCPUs (AMD EPYC)."]}